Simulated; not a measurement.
{"formula": "CuCo2F9", "space_group": "C2", "property": "effective masses", "method": {"name": "r²SCAN+U without spin–orbit coupling or phonons, as the bare bands' conductivity masses, averaged over each edge's carriers at 300 K", "program": "The DFT code and BoltzTraP2 26.3.1"}, "notes": ["A carrier's mass is the harmonic mean over directions.", "The distance to the next band is the least at one k-point, among the states within 0.1 eV of the edge.", "The moments are held in their order, which a real crystal may have lost at 300 K. Another order, even of nearly the same energy, can halve or double a heavy mass.", "Values are capped at 50 mₑ. A heavier mass is only rough, and the interpolation's noise can make it far too light.", "These masses can depend strongly on the U, and with the same U two codes differed by a quarter in one of our tests. Real carriers in such a crystal may hop as small polarons, which are left out.", "The remaining notes are on the crystal's structure and ground state.", "r²SCAN+U can choose the wrong magnetic order, or give one to a crystal that really has none.", "With a U, an order of the d orbitals can distort a crystal far more than it really does."], "caution": "Some of these results are doubtful; see the notes after them.", "values": {"electron_mass_mₑ": 1.9, "electron_masses_by_direction_mₑ": {"along b": 1.1, "along a": 1.4, "along c": "over 50"}, "electron_density_of_states_mass_mₑ": 3.8, "effective_density_of_conduction_states_at_300_K_per_cm3": 1.9e+20, "distance_to_the_next_conduction_band_of_its_spin_eV": 0.55, "hole_mass_mₑ": 15, "hole_masses_by_direction_mₑ": {"along a": 6.7, "along b": 21, "along c": "over 50"}, "hole_density_of_states_mass_mₑ": 20, "effective_density_of_valence_states_at_300_K_per_cm3": 2.2e+21, "distance_to_the_next_valence_band_of_its_spin_eV": 0.0}, "structure": {"cell": {"a": 9.275, "b": 5.334, "c": 6.532, "beta": 90.34}, "sites": [["Cu", "2a", 0, 0, 0], ["Co", "4c", 0.1668, 0.5039, 0.3307], ["F", "2b", 0, 0.5164, 0.5], ["F", "4c", 0.0848, 0.2424, 0.1677], ["F", "4c", 0.0867, 0.743, 0.1614], ["F", "4c", 0.1623, 0.9957, 0.832], ["F", "4c", 0.2493, 0.2785, 0.508]], "relaxed_in": "r²SCAN+U (U = 2.3 eV on Co)", "starting_structure": "a calculated one, made by putting other elements into a structure from the Materials Project or the Crystallography Open Database and relaxing it with the learned potential PET-OMat"}, "ground_state": {"method": "r²SCAN+U", "program": "dft", "energy_above_hull_meV_per_atom": 25, "magnetic_order": "antiferromagnetic"}, "notes_on_the_results": {"notes": ["Electrons: 1.13 mₑ along b, 1.44 along a and 1400 along c, with a harmonic mean of 1.90. Their density-of-states mass, with all bands and valleys, is 3.85 mₑ. At the edge's own wavevector, the next band of its spin lies 0.73 eV higher. Among the states within 0.1 eV of the edge, that vertical distance falls to about 0.55 eV.", "Holes: 6.71 mₑ along a, 20.6 along b and 990 along c, with a harmonic mean of 15.1. Their density-of-states mass, with all bands and valleys, is 20.0 mₑ. At the edge's own wavevector, the next band of its spin lies 0.01 eV lower. Among the states within 0.1 eV of the edge, that vertical distance falls to zero.", "The gap of these bands, 1.46 eV, is well under HSE06's, 3.02, but HSE06 can overstate the gaps of such compounds, so either may be the nearer.", "The magnetic cell is twice as large as the crystal's primitive cell. That folds the bands, so the next band can be the same one, brought from another wavevector.", "The remaining notes are on the crystal's structure and ground state.", "The crystal's relaxation began in space group P-3m1 with 12 atoms in the primitive cell, and didn't keep that symmetry.", "The crystal has moments on Cu, which has no U, and in our tests on such compounds the gap in r²SCAN+U was typically a third of HSE06's."], "on_the_method": {"known_error": "We have no test on magnets or on bands as narrow as its holes', whose masses depend strongly on the functional and the U, and whose real carriers often hop as small polarons."}}, "run_times": {"this_property": ["r²SCAN+U single point with band energies, 5 runs (24 atoms, 120 k-points, spin-polarised): from 42 s (bands at 57 k-points) to 2.3 min (bands at 320 k-points) on 16 vCPUs (AMD EPYC), summing to 8.9 min.", "BoltzTraP2, band interpolation and Boltzmann transport (24 atoms, 16 bands, 573 irreducible k-points): 10 s on 4 vCPUs (Intel Xeon).", "Together these used 2.4 vCPU-hours."]}}